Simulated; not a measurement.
{"formula": "Hf5CuSn3", "space_group": "P6_3/mcm", "property": "Mössbauer parameters", "of": {"nucleus": "119Sn"}, "method": {"name": "r²SCAN", "program": "dft", "known_error": "In our tests its isomer shifts missed 27 measured ones by 0.12 mm/s on average, and its splittings were typically a quarter off, and too large for tin(II)."}, "notes": ["The parameters are for atoms at rest. Velocities are for the γ ray of 23.87 keV. The splitting has the sign of eQVzz, for the excited level's tabulated quadrupole moment Q of −132 mb (Stone, IAEA, INDC(NDS)-0833, 2021).", "The isomer shift is against CaSnO₃ or SnO₂, from the density at the nucleus by a straight line that is fitted to the measured shifts of 27 sites. How well it ranks similar crystals hasn't been tested.", "Spin–orbit coupling is left out, which can move the gradients at and beside Hf and Sn. In our tests it moved some heavy elements' by next to nothing, and Bi's in Bi₂Se₃ by over half."], "values": {"sites": {"Sn": {"isomer_shift_mm_per_s": 1.61, "quadrupole_splitting_mm_per_s": -0.7, "Vzz_1e21_V_per_m2": 7.78, "asymmetry": 0.74, "Vzz_axis": "along c"}}}, "structure": {"cell": {"a": 8.547, "c": 5.793}, "sites": [["Hf", "4d", "1/3", "2/3", 0], ["Hf", "6g", 0.2615, 0, 0.25], ["Cu", "2b", 0, 0, 0], ["Sn", "6g", 0.6123, 0, 0.25]], "relaxed_in": "r²SCAN", "starting_structure": "a calculated one from the Materials Project"}, "ground_state": {"method": "r²SCAN", "program": "dft", "energy_above_hull_meV_per_atom": 0, "magnetic_order": "none"}, "notes_on_the_results": {"notes": ["By Löwdin's projections, Sn's valence shell holds 1.27 s and 3.13 p electrons, of which the p orbital along the axis of Vzz holds 0.98 electrons, and the two across it 1.07 each on average. These counts move charge from anions to cations, so they compare only between sites with like neighbours, and to about 0.03 electron. In our tests an imbalance of under 0.2 electron followed the gradient poorly. In a few test crystals an s electron was worth about +3.6 mm/s of shift, and a p electron −0.4."]}, "run_times": {"this_property": ["r²SCAN single point with electric field gradients, 2 runs (18 atoms): 25 s (324 k-points) and 38 s (704 k-points) on 16 vCPUs (Intel Xeon).", "r²SCAN single point (18 atoms, 324 k-points): 41 s on 16 vCPUs (Intel Xeon).", "Together these used 28 vCPU-minutes."]}}